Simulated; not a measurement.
{"reaction": "Pd(hfac)2 + H2O → Pd(OH)(hfac) + Hhfac", "what": "Exchange of hfac in bis(hexafluoroacetylacetonato)palladium with H2O, in the gas", "ligands": {"hfac": "hexafluoroacetylacetonato", "OH": "hydroxo"}, "about": "Each species is calculated as one uncharged molecule in vacuum, in its lowest form found, whatever its form in a real solid, liquid or vapour. Molecules are chosen to fill series, and some have never been made.", "series": ["Exchange of hfac in M(hfac)2 with H2O, in the gas", "Exchange of X in PdX2 with H2O, in the gas", "Exchange of hfac in Pd(hfac)2 with a co-reactant, in the gas"], "method": {"program": "The DFT code, in Gaussian basis sets, with all electrons and scalar relativity (X2C).", "structures": "Shapes, conformers and spins were searched with the learned potential OrbMol-v2. The lowest few of each spin were then relaxed in PBE0-D3(BJ), which also gave the harmonic vibrations. That used x2c-TZVPPall on C and H, and the energies' basis on other atoms.", "energies": "Single points on those structures, each with a search for lower electronic states, in x2c-TZVPPall (quadruple zeta from K on) with added diffuse functions, and with no counterpoise correction. Open shells are unrestricted, and so is a singlet where that lowers it. Each species has the spin that is lowest in ωB97M-V, which is the main method. ωB97M(2) is a double hybrid. Its second-order term can fail badly for a partly filled d shell, above all in the first row.", "thermal_terms": "An ideal gas at 1 bar, of rigid rotors with PBE0-D3(BJ)'s unscaled harmonic vibrations. The entropy of modes under about 100 cm⁻¹ is damped by Grimme's formula. Only one conformer counts, so entropies and free energies of floppy molecules are rough. All the methods share these terms, and the spin–orbit shift.", "charges_and_bond_orders": "Intrinsic charges and spin populations come from the DFT code's own form of intrinsic atomic orbitals, and bond orders are Wiberg–Mayer indices in similar orbitals.", "spin_orbit_coupling": "Its shift is that of self-consistent two-component PBE0, in a triple-zeta basis with spin–orbit core potentials on heavy atoms. A light degenerate radical has its first-order lowering instead, and a free F, Cl or Br atom has its hydride's shift plus that lowering (an atom's from the DFT code's built-in PBE atom)."}, "check_against_measurements": "This reaction counts as unchecked, as the check had too few cases like it. On 30 measured exchange enthalpies (nearly all the mean, per ligand, of replacing all of a centre's halides, methyls or hydrides with HF or water), ωB97M-V is off by a mean of 5 kJ/mol (11%), and passes the marks that were set beforehand.", "check_of_the_search": "Of 139 random reactions that were searched again, with 2.5 times the effort and other random starts, 0 of 263 species and 2 of 32 saddles came out over 4 kJ/mol lower. The largest fall in a barrier was 41 kJ/mol (13%). The reaction enthalpies moved by a mean of 0.1 kJ/mol (0.04%). That leaves out 1 whose repeat hadn't ended.", "products_less_reactants": {"enthalpy_at_298_K_kJ_per_mol": {"ωB97M-V": 180.4, "PBE0-D3(BJ)": 182.0, "r²SCAN-D4": 192.9, "ωB97M(2)": 195.3}, "agreement": "The 4 values agree on its sign. They span 15 kJ/mol, or 8% of ωB97M-V's.", "its_parts_kJ_per_mol": {"ωB97M-V electronic energy": 181.9, "spin–orbit shift": -0.6, "PBE0-D3(BJ) zero-point energy": 3.1, "heating to 298 K": -4.0}, "PBE0-D3(BJ)_entropy_at_298_K_J_per_mol_K": 78, "ωB97M-V_Gibbs_energy_at_1_bar_kJ_per_mol": {"298 K": 157, "500 K": 139, "700 K": 121}, "D3(BJ)_dispersion's_part_of_PBE0's_value_kJ_per_mol": 8.4}, "barrier": {"path": "One step, in the reactant's spin, in which one molecule of the co-reactant binds to the centre, and passes a hydrogen to the leaving ligand's donor atom. No other mechanism was searched, and one may be faster. Any complex of the two reactants isn't calculated here. Where a Lewis acid meets a base such as NH3 or H2O, the barrier from their complex can be higher by 100 kJ/mol or more.", "no_result": "In 32 tries the learned potential OrbMol-v2 found no saddle point that joins these reactants and products. That doesn't show that there is none."}, "species": [{"species": "Pd(hfac)2", "name": "bis(hexafluoroacetylacetonato)palladium", "formula": "C10H2F12O4Pd", "spin": "singlet", "spins_tried": ["singlet", "triplet"], "starts_relaxed": {"by the learned potential": 38, "by DFT, until clearly higher": 6}, "in_PBE0-D3(BJ)": {"bonds_to_the_centre": [{"ligand": "hfac", "count": 2, "binds": "by 2 of its 2 possible donor atoms", "distances_Å": {"Pd–O": [1.975, 1.976]}, "sum_of_those_bonds'_orders": 0.8, "ligand's_intrinsic_charge_e": -0.46}], "angles_degrees": {"O–Pd–O": [86, 94, 180]}, "centre's_charge_e": {"intrinsic": 0.92, "Bader": 1.04}, "dipole_moment_D": 0.0, "highest_filled_level_eV": -7.88, "orbital_gap_eV": 4.67, "zero_point_energy_kJ_per_mol": 358.6, "entropy_at_298_K_J_per_mol_K": 698, "strongest_harmonic_infrared_bands_[cm⁻¹,km/mol]": [[1213, 982], [1242, 995], [1280, 921], [1527, 438], [1679, 716]], "atoms_Å": "Pd 0.000 0.000 0.000; F -2.475 3.151 2.306; C -3.190 2.307 1.568; F -4.187 2.990 1.007; F -3.720 1.388 2.371; C -2.288 1.631 0.522; O -1.348 0.990 1.051; C -2.588 1.789 -0.826; C -1.826 1.212 -1.834; C -2.236 1.443 -3.298; F -1.248 2.041 -3.957; F -2.490 0.278 -3.887; F -3.324 2.205 -3.402; O -0.801 0.495 -1.737; H -3.445 2.381 -1.099; F 3.728 -1.382 -2.365; C 3.193 -2.303 -1.568; F 4.186 -2.992 -1.007; F 2.479 -3.142 -2.314; C 2.289 -1.630 -0.523; O 1.349 -0.989 -1.051; C 2.588 -1.789 0.825; C 1.826 -1.213 1.834; C 2.235 -1.446 3.298; F 3.328 -2.201 3.401; F 1.249 -2.054 3.953; F 2.481 -0.281 3.891; O 0.801 -0.496 1.737; H 3.445 -2.381 1.098"}}, {"species": "H2O", "name": "water", "formula": "H2O", "smiles": "O", "spin": "singlet"}, {"species": "Pd(OH)(hfac)", "name": "(hexafluoroacetylacetonato)(hydroxo)palladium", "formula": "C5H2F6O3Pd", "spin": "singlet", "spins_tried": ["singlet", "triplet"], "starts_relaxed": {"by the learned potential": 66, "by DFT, until clearly higher": 7}, "in_PBE0-D3(BJ)": {"bonds_to_the_centre": [{"ligand": "OH", "count": 1, "distances_Å": {"Pd–O": 1.881}, "bond_order": 0.73, "relaxed_force_constant_N_per_m": 352, "ligand's_intrinsic_charge_e": -0.45}, {"ligand": "hfac", "count": 1, "binds": "by 2 of its 2 possible donor atoms", "distances_Å": {"Pd–O": [1.987, 2.001]}, "sum_of_those_bonds'_orders": 0.8, "ligand's_intrinsic_charge_e": -0.48}], "angles_degrees": {"O–Pd–O": [94, 172]}, "centre's_charge_e": {"intrinsic": 0.93, "Bader": 0.99}, "dipole_moment_D": 1.2, "highest_filled_level_eV": -7.32, "orbital_gap_eV": 3.56, "zero_point_energy_kJ_per_mol": 213.4, "entropy_at_298_K_J_per_mol_K": 519, "strongest_harmonic_infrared_bands_[cm⁻¹,km/mol]": [[1208, 507], [1244, 445], [1279, 429], [1527, 227], [1680, 242]], "atoms_Å": "Pd 0.000 0.000 0.000; O -0.640 1.769 -0.009; H -0.353 2.290 0.744; F 0.415 -4.639 0.119; C 1.560 -3.964 0.181; F 2.358 -4.582 1.050; F 2.138 -4.010 -1.017; C 1.285 -2.503 0.574; O 0.537 -1.913 -0.235; C 1.869 -2.001 1.738; C 1.689 -0.701 2.186; C 2.388 -0.269 3.487; F 3.202 0.756 3.246; F 3.108 -1.250 4.027; F 1.481 0.117 4.382; O 1.018 0.241 1.689; H 2.492 -2.657 2.320"}}, {"species": "Hhfac", "name": "hexafluoroacetylacetone (enol)", "formula": "C5H2F6O2", "smiles": "O=C(/C=C(\\O)C(F)(F)F)C(F)(F)F", "spin": "singlet"}], "run_times": ["search over shapes, conformers and spins, with the learned potential OrbMol-v2, 4 runs (3 to 29 atoms): 13 to 304 s each on 4 vCPUs (AMD EPYC, Intel Xeon).", "PBE0-D3(BJ) relaxations and vibrations, in the DFT code (29 atoms): 1,895 s on 16 vCPUs (AMD EPYC).", "single points in four functionals, with PBE0's charges and bond orders, in the DFT code (29 atoms): 736 s on 16 vCPUs (AMD EPYC).", "PBE0-D3(BJ) relaxations and vibrations, in the DFT code (3 atoms): 7 s on 4 vCPUs (AMD EPYC).", "single points in four functionals, with PBE0's charges and bond orders, in the DFT code (3 atoms): 13 s on 4 vCPUs (AMD EPYC).", "PBE0-D3(BJ) relaxations and vibrations, in the DFT code, 2 runs (15 to 17 atoms): 81 to 2,191 s each on 8 vCPUs (AMD EPYC).", "single points in four functionals, with PBE0's charges and bond orders, in the DFT code, 2 runs (15 to 17 atoms): 58 to 993 s each on 8 vCPUs (AMD EPYC).", "PBE0 single points without and with spin–orbit coupling, in the DFT code (29 atoms): 55 s on 16 vCPUs (AMD EPYC).", "PBE0 single points without and with spin–orbit coupling, in the DFT code (3 atoms): 3 s on 4 vCPUs (AMD EPYC).", "PBE0 single points without and with spin–orbit coupling, in the DFT code, 2 runs (15 to 17 atoms): 8 to 83 s each on 8 vCPUs (AMD EPYC).", "search for the saddle point, with the learned potential OrbMol-v2 (32 atoms): 976 s on 4 vCPUs (AMD EPYC)."]}